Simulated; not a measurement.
{"formula": "AgSCl5", "space_group": "Imma", "property": "band gap", "method": {"name": "HSE06, without phonons or spin–orbit coupling, but for the values that name the coupling", "program": "dft", "known_error": "In our tests on 80 compounds of Cu or Ag, HSE06 missed the measured gap by 0.35 eV on average, and was usually too narrow."}, "notes": ["Coordinates of k are in the reciprocal axes of the conventional cell."], "values": {"band_gap_eV": 1.8, "gap_type": "indirect", "valence_top_at": "Γ", "conduction_bottom_at": "zone-boundary point k = (0, 0.5, 0.5)", "least_direct_gap_eV": 1.98, "least_direct_gap_at": "zone-boundary point k = (0, 0.5, 0.5)", "band_gap_with_spin_orbit_eV": 1.78}, "structure": {"cell": {"a": 6.949, "b": 8.384, "c": 13.168}, "sites": [["Ag", "4c", 0.25, 0.25, 0.25], ["S", "4e", 0, 0.25, 0.6472], ["Cl", "4e", 0, 0.25, 0.1093], ["Cl", "8h", 0, 0.0296, 0.3371], ["Cl", "8i", 0.2279, 0.25, 0.552]], "relaxed_in": "r²SCAN+rVV10", "starting_structure": "a calculated one from the Alexandria database"}, "ground_state": {"method": "r²SCAN+rVV10", "program": "dft", "energy_above_hull_meV_per_atom": 89, "band_gap_eV": 1.14, "magnetic_order": "none"}, "notes_on_the_results": {"notes": ["The gap with spin–orbit coupling is HSE06's, less the 0.02 eV that the coupling takes from the gap in r²SCAN on this structure.", "The remaining notes are on the crystal's structure and ground state.", "Another structure of this formula, one built by analogy with a form of AuSCl₅, in space group P2_1/c, lies 23 meV per atom below the crystal."]}, "run_times": {"this_property": ["HSE06 single point with band energies (14 atoms, 48 k-points, bands at 4 k-points): 20 s on 16 vCPUs (AMD EPYC).", "r²SCAN single point, 2 runs (14 atoms): 15 s (32 k-points) and 25 s (120 k-points) on 4 vCPUs (Intel Xeon).", "r²SCAN single point with band energies (14 atoms, 32 k-points, bands at 46 k-points): 10 s on 16 vCPUs (Intel Xeon).", "r²SCAN single point with band energies (14 atoms, 32 k-points, bands at 21 k-points): 16 s on 4 vCPUs (Intel Xeon).", "r²SCAN+SOC single point with band energies (14 atoms, 32 k-points, with a search for the band edges over many further k-points): 54 s on 16 vCPUs (Intel Xeon).", "Together these used 26 vCPU-minutes.", "Of these, the runs added for a study of the band edges with spin–orbit coupling (methods run: r²SCAN, r²SCAN+SOC) used 21 vCPU-minutes.", "A calculation may also rest on runs that weren't added for it."]}}